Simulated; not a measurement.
{"film": "amorphous In–Ga–Zn oxide (In:Ga:Zn = 1:4:1)", "defect": "two H in an oxygen vacancy", "method": "Plane-wave PAW DFT in VASP 6.6.1, with the potentials In_d, Ga_d_GW, Zn, O and H, at 450 eV, in a periodic amorphous cell of about 72 metal atoms, made self-consistent at the one k-point (¼, ¼, ¼). Each run begins with a rough one in PBEsol, which in a charged cell gives a BRMIX warning, as it starts from neutral atoms. Every run is a single point at a structure that r²SCAN relaxed in our DFT code, in a cell that a learned potential had quenched. A defect's structure is a minimum from a search about one site. It needn't be the lowest there, nor its charge the stable one. The cell has one defect for about 100 O, and a uniform background cancels any charge. Its O are matched to the perfect film's by the least movement, which also names any vacant site, and a distance from the defect is from the nearest of that site and its H. r²SCAN and LAK are meta-GGAs, and HSE06 is a screened hybrid. A quadrupole coupling, as NMR sees it, is C_Q = eQV_zz/h, where V_zz is the largest principal value in size of the electric field gradient at the nucleus, with the atoms at rest and no spin. η is that tensor's asymmetry, from 0 to 1, and near 1 the sign of C_Q means little. Q is 2.85783 for ²H, −25.58 for ¹⁷O, 772 for ¹¹⁵In, 107 for ⁷¹Ga and 122 for ⁶⁷Zn, in mb (Pyykkö, Mol. Phys. 116, 1328, 2018), the last good to 8%. The cores are frozen, so their polarisation is left out. The atoms described are any H, any hydroxyl's O, the nearest metal to any H on metal and, where electrons are trapped, the nearby metal or pair of metals whose spheres gain most s electrons in r²SCAN. Beside an H, those must also match the metals that hold the electrons in our DFT code. If that leaves no O or no metal, the most changed one is added, which is that within 4 Å whose 1s level the defect moves most, up or down. In, Ga and Zn count as bonded to O within 2.65, 2.35 and 2.5 Å, and to H within 2.45, 2.2 and 2.25, and H to O within 1.3.", "film's_making": "The film is modelled by 8 cubic, periodic and stoichiometric cells of 174 atoms, with no surface and no hydrogen of their own. A learned potential cooled each from a melt, at 10 K/ps from 1,900 to 700 K, at no pressure. r²SCAN relaxed the cells to zero pressure, though a cube keeps a shear stress of about 1 GPa, and aged them: it put a vacancy (neutral, and +2) or a proton at each O, or a hydride beside each metal atom, relaxed, undid that and relaxed again, and kept any form that was over 0.04 eV lower with no O–O or metal–metal bond. A wider search can still find lower ones. A sputtered or ALD film isn't made so, and its structure may differ.", "known_errors": "Against PySCF's r²SCAN with all electrons in 11 small molecules, the gradients at In, Ga and Zn were on average 10 to 12% too small with the usual potentials, and 2 to 4% with semicore ones, which free the next s and p shells. With either they were about 4% too small at O, and 3% too large at H. In four cells of amorphous InGaZnO₄, semicore potentials raised In's by 10%, Ga's by 9% and Zn's by 4%. No value here is corrected for that. In five defects' cells with the usual potentials, a cutoff of 600 eV or four k-points moved an element's in r²SCAN by under 1% on average. No larger cell was tried, and no second code has repeated a film.", "lab_check": "Against seven measured couplings of Zn, Ga and O in crystalline oxides and hydroxides, r²SCAN's median miss was 20%, which misses our bar of 15%, LAK's 20% and HSE06's 18%. r²SCAN's were 20 to 26% too small at three Ga, 43% at the one Zn, and up to 17% too large at three O. With semicore potentials, which we tried afterwards, its median miss was 18%. We found none at In or H, or in a film.", "series": "Quadrupole couplings: pairs of H in oxygen vacancies in amorphous In–Ga–Zn oxide (In:Ga:Zn = 1:4:1)", "cell": {"name": "cell 1, site 158", "atoms_with_no_defect": "In12 Ga48 Zn12 O102", "side_Å": 12.91, "film's_density_g/cm³": 5.53}, "charge": "+2", "hydrogen_is": "one H on metal and a hydroxyl", "metals_about_the_vacant_site_in_the_perfect_film": "InGa2", "atoms_within_4_Å_of_the_defect_or_described_below,_by_their_numbers_in_this_cell,_xyz_in_Å": "the vacant site: 0.12 0.17 0.71; H 173: 0.00 0.00 0.00; H 174: 3.44 -1.24 -0.05; O 162: 3.47 -1.83 -0.86; Ga 25: 1.58 0.58 0.36; O 146: 2.98 -0.38 1.19; Ga 55: -1.66 -0.17 -0.18; O 145: 0.94 1.10 2.10; Ga 57: 5.15 -1.77 -1.67; O 115: -1.85 -0.80 1.81; O 141: 1.89 0.50 -1.54; Ga 13: 2.36 -3.54 -0.29; In 1: -0.46 0.09 3.22; O 96: 2.63 -3.10 1.63; Ga 16: 1.74 -1.29 -2.14; O 113: -1.87 0.69 -1.90; Ga 51: 2.49 -1.55 2.55; O 110: -2.00 -1.93 -0.65; O 172: 0.92 -2.52 -1.03; O 82: -0.38 3.08 0.91; Zn 68: 4.15 1.17 1.65; O 132: -2.81 1.19 0.47; O 109: 5.90 0.46 0.83; O 160: 6.37 -2.32 -0.42; Ga 45: 1.28 2.92 1.76; O 159: -0.01 -1.13 -2.97; O 85: 2.62 2.18 0.60; O 91: 5.46 -0.03 -2.25; O 83: 0.85 -1.53 3.40; Ga 53: -2.05 2.59 1.45; Ga 46: -6.32 -1.28 1.11; Ga 49: -0.92 -2.57 -2.09; O 134: -1.92 1.65 3.10; O 154: 2.93 -4.15 -2.05; Ga 19: -0.92 0.39 -3.43; O 94: 3.86 -4.79 0.17; O 90: 5.84 -2.49 2.33; O 81: 2.84 -1.15 -3.62; In 0: 4.36 -4.16 2.22; Ga 36: -3.54 0.17 2.12; Ga 26: 1.95 1.70 -2.95; Zn 66: 6.07 1.50 -1.11", "nuclei": [{"nucleus": "²H of atom 173", "is": "an H on metal", "neighbours_(and_how_many_O_each_metal_has)": "Ga at 1.67 Å (4 O), Ga at 1.72 Å (4 O); nearest O at 2.49 and 2.55 Å", "C_Q_MHz": {"r²SCAN": 0.1, "LAK": 0.104, "HSE06": 0.104}, "η": {"r²SCAN": 0.03, "LAK": 0.04, "HSE06": 0.02}}, {"nucleus": "²H of atom 174", "is": "a hydroxyl's H", "neighbours_(and_how_many_O_each_metal_has)": "nearest O at 1.008 and 1.58 Å; its O has Ga at 1.87 Å (4 O), Ga at 2.11 Å (6 O), Ga at 2.22 Å (5 O)", "C_Q_MHz": {"r²SCAN": 0.172, "LAK": 0.169, "HSE06": 0.173}, "η": {"r²SCAN": 0.08, "LAK": 0.08, "HSE06": 0.08}}, {"nucleus": "¹⁷O of atom 162", "is": "a hydroxyl's O", "neighbours_(and_how_many_O_each_metal_has)": "Ga at 1.87 Å (4 O), Ga at 2.11 Å (6 O), Ga at 2.22 Å (5 O); H at 1.008 Å", "from_the_defect_Å": 1.01, "in_the_perfect_film": "Ga at 1.81 Å (4 O), Ga at 1.94 Å (6 O), Ga at 1.98 Å (5 O)", "moved_from_there_Å": 0.16, "in_the_perfect_film_in_r²SCAN": {"C_Q_MHz": 4.16, "η": 0.93}, "C_Q_MHz": {"r²SCAN": 4.19, "LAK": 4.18, "HSE06": 4.29}, "η": {"r²SCAN": 0.86, "LAK": 0.95, "HSE06": 0.84}}, {"nucleus": "⁷¹Ga of atom 55", "is": "the nearest metal to an H on metal", "neighbours": "O at 1.86, 1.90, 1.94 and 2.10 Å; H at 1.67 Å; nearest metal Ga at 2.99 Å", "from_the_defect_Å": 1.67, "in_the_perfect_film": "O at 1.87, 1.87, 1.95, 1.95 and 2.15 Å; nearest metal Ga at 3.06 Å", "moved_from_there_Å": 0.15, "in_the_perfect_film_in_r²SCAN": {"C_Q_MHz": 14.7, "η": 0.66}, "C_Q_MHz": {"r²SCAN": -16.0, "LAK": -15.9, "HSE06": -16.8}, "η": {"r²SCAN": 0.4, "LAK": 0.38, "HSE06": 0.4}}], "other_atoms_within_4_Å": {"columns": "the atom (and its neighbours), its distance from the defect in Å, C_Q in MHz in the perfect film in r²SCAN, the same here in r²SCAN, LAK and HSE06, and η here in r²SCAN", "rows": ["Ga 25 (4 O and 1 H, was 4 O) 1.55 19.5 16.1 16.1 16.4 0.52", "O 146 (Ga2Zn) 1.58 5.69 3.81 3.66 3.88 0.29", "O 145 (InGa2) 1.86 3.87 4.96 4.66 5.14 0.13", "Ga 57 (4 O) 2.42 -15.3 11.7 11.7 12.0 0.21", "O 115 (In2Ga2) 2.46 2.33 -1.63 1.44 -1.80 0.91", "O 141 (Ga3) 2.49 5.79 5.98 5.58 6.21 0.71", "Ga 13 (6 O) 2.55 -13.5 22.8 23.2 23.5 0.43", "In 1 (6 O) 2.58 213 231 229 241 0.18", "O 96 (InGa2) 2.63 5.64 5.44 5.10 5.63 0.61", "Ga 16 (5 O) 2.70 -19.1 -24.3 -24.5 -25.5 0.17", "O 113 (InGa2) 2.76 5.30 5.28 4.76 5.59 0.24", "Ga 51 (4 O) 2.79 18.4 17.6 17.5 18.0 0.81", "O 110 (InGa2) 2.86 5.88 5.83 5.37 6.09 0.22", "O 172 (Ga3) 2.88 4.50 4.68 4.39 4.89 0.37", "O 82 (Ga2Zn) 2.96 4.84 -4.66 -4.40 -4.85 0.52", "Zn 68 (4 O) 3.03 34.8 30.9 31.4 31.3 0.86", "O 132 (InGa3) 3.09 -2.14 -2.44 -2.32 -2.54 0.88", "O 109 (Ga2Zn2, was Ga2Zn) 3.12 4.77 -3.78 -3.57 -3.94 0.14", "O 160 (Ga2Zn) 3.14 4.47 4.53 4.12 4.73 0.36", "Ga 45 (5 O, was 4 O) 3.17 -15.0 -20.4 -20.5 -21.3 0.67", "O 159 (Ga3) 3.18 4.90 5.14 4.81 5.32 0.53", "O 85 (Ga3Zn) 3.21 3.20 0.68 0.63 0.71 0.67", "O 91 (GaZn3) 3.22 -1.87 -2.15 -1.99 -2.24 0.53", "O 83 (InGa2) 3.27 4.90 4.93 4.59 5.12 0.76", "Ga 53 (4 O) 3.33 16.4 16.4 16.4 16.9 0.52", "Ga 46 (4 O) 3.35 -11.0 -7.4 -7.3 -7.6 0.61", "Ga 49 (5 O) 3.43 -13.9 -15.7 -16.0 -16.3 0.95", "O 134 (InGa2) 3.47 3.84 3.77 3.58 3.89 0.73", "O 154 (Ga3) 3.57 4.12 3.97 3.75 4.15 0.19", "Ga 19 (4 O) 3.57 14.3 14.1 14.1 14.7 0.72", "O 94 (In2Ga2) 3.58 1.43 1.62 1.52 1.69 0.82", "O 90 (InGaZn) 3.60 4.65 5.09 4.83 5.20 0.57", "O 81 (Ga2Zn) 3.63 5.08 5.24 4.90 5.45 0.23", "In 0 (6 O) 3.81 -197 -195 -194 -206 0.79", "Ga 36 (5 O) 3.92 -12.7 -9.8 -9.9 -10.2 0.50", "Ga 26 (4 O) 3.92 9.2 11.3 11.2 11.7 0.53", "Zn 66 (5 O, was 4 O) 3.94 -19.7 -21.5 -22.0 -22.1 0.43"]}, "run_times": ["r²SCAN ground state, with core levels and field gradients, in VASP, 2 runs (174 to 175 atoms): 453 to 1,174 s each on 16 vCPUs (AMD EPYC).", "LAK ground state, with core levels and field gradients, in VASP (175 atoms): 734 s on 16 vCPUs (Intel Xeon).", "HSE06 ground state, with core levels and field gradients, in VASP (175 atoms): 3,264 s on 16 vCPUs (Intel Xeon)."]}